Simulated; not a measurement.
{"formula": "Ni2HfAl", "space_group": "Fm-3m", "property": "relaxed structure and ground state", "method": {"name": "r²SCAN0", "program": "dft", "in_general": "The crystal is relaxed with density functional theory in a plane-wave PAW code, using r²SCAN0, a hybrid of r²SCAN with a quarter of exact exchange, with spin. DFT starts from a learned potential's guess (PET-MAD or PET-OMat) where that lies near the starting structure, and from the starting structure too where the guess goes far. A few collinear magnetic orders are tried wherever a moment survives, and the relaxation keeps the starting symmetry unless such an order lowers it. All this is at 0 K, for perfectly ordered crystals, without zero-point energy, spin–orbit coupling, a Hubbard U or long-range dispersion forces. Here r²SCAN relaxes each crystal first and searches its magnetic orders. r²SCAN0 then relaxes it again on a coarser k-mesh, and its energy is corrected to the usual mesh by the change that r²SCAN shows between the two. In HSE06, where we tested it, that leaves an error of about 2 meV per atom in an insulator, and up to 20 in a metal. Where both functionals give a crystal no moments and a gap of over 0.15 eV, and r²SCAN shows that the coarser mesh displaces its structure, that is corrected in the same way.", "caveats": ["Elemental Ni's magnetic order and energy are in doubt, since its d orbitals have several states. In our tests in HSE06, a ferromagnet of lower symmetry lay 0.05 eV per atom below the cubic one that was compared."]}, "notes": ["r²SCAN0 began from r²SCAN's result, and ran on a coarser k-mesh. Its energy is corrected to the usual mesh by the change that r²SCAN shows between the two, which in a metal leaves it uncertain by 5 to 20 meV per atom.", "Elemental Ni's magnetic order and energy are in doubt, since its d orbitals have several states. In our tests in HSE06, a ferromagnet of lower symmetry lay 0.05 eV per atom below the cubic one that was compared."], "structure": {"cell": {"a": 6.021}, "sites": [["Ni", "8c", 0.25, 0.25, 0.25], ["Hf", "4a", 0, 0, 0], ["Al", "4b", 0.5, 0.5, 0.5]], "relaxed_in": "r²SCAN0", "starting_structure": "a calculated one from the Materials Project", "before_relaxation": {"space_group": "Fm-3m", "cell": {"a": 6.03}, "sites": [["Ni", "8c", 0.25, 0.25, 0.25], ["Hf", "4a", 0, 0, 0], ["Al", "4b", 0.5, 0.5, 0.5]]}}, "values": {"volume_Å3_per_atom": 13.65, "density_g_per_cm3": 9.82, "formation_energy_eV_per_atom": -0.566, "band_gap_eV": 0.0, "magnetic_order": "none"}, "notes_on_the_results": {"notes": ["Relaxed Ni₂HfAl: space group Fm-3m, 4 atoms in the primitive cell, 13.65 Å³ per atom, 9.82 g/cm³", "Neighbours: Ni has 4 Al at 2.61 Å, 4 Hf at 2.61 Å and 6 Ni at 3.01 Å. Hf has 8 Ni at 2.61 Å and 6 Al at 3.01 Å. Al has 8 Ni at 2.61 Å and 6 Hf at 3.01 Å.", "Formation energy: −0.566 eV per atom, from fcc Ni (space group Fm-3m, antiferromagnetic in the lowest state that our search found in r²SCAN0, unlike the real metal), hcp Hf (space group P6_3/mmc) and fcc Al (space group Fm-3m).", "Magnetism: no moments. No lower state with moments came from a search in r²SCAN, or from a start with high spins in r²SCAN0.", "r²SCAN had relaxed the crystal to 13.79 Å³ per atom.", "Band gap (r²SCAN0): none, so it is a metal."]}, "run_times": {"this_calculation": ["r²SCAN single point, 17 runs: from 3 s (4 atoms, 6×6×6 k-mesh, spin-polarised) to 17 s (8 atoms, 256 k-points, spin-polarised, light settings) on 4 vCPUs, summing to 1.9 min.", "r²SCAN relaxation, 2 runs (4 atoms): 4 s (9×9×9 k-mesh, 3 steps) and 7 s (16×16×16 k-mesh, 4 steps) on 4 vCPUs.", "r²SCAN0 single point, 3 runs (4 atoms, 432 k-points): from 47 s to 2.1 min (spin-polarised) on 16 vCPUs (AMD EPYC), summing to 4.0 min.", "r²SCAN0 relaxation (4 atoms, 432 k-points, 4 steps): 57 s on 16 vCPUs (AMD EPYC).", "Together these used 88 vCPU-minutes."]}}